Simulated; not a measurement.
{"material": "amorphous Mg₀.₉Ba₀.₁O₁ on monolayer MoS₂", "family": "amorphous insulators on monolayer channels", "design": {"channel": "MoS2", "host": "Mg", "guest": "Ba", "share": 0.1, "nitrogen": 0}, "what": "one periodic stack of amorphous Mg₀.₉Ba₀.₁O₁ and monolayer MoS₂, with two interfaces", "formula": "Ba7Mg63Mo12H8O74S24", "method": "A stack is periodic, with one perfect trigonal prismatic sheet of 12 formula units between the two faces of a film of the insulator. The film was melted and quenched alone by the learned potential PET-MAD, with every mass set to 25 u, and four hydrogens on each face, which extra anions balance (two H₂O in an oxide). Restraints kept it within 21 Å, the anions apart, and each hydrogen on an anion near its face. That potential, with D3's dispersion, laid the sheet on the film and set the stack's height. Then r²SCAN+rVV10 relaxed its atoms for up to about eight steps at Γ, and r²SCAN at one other k-point lined up the sheet and the film's middle by the potentials at their atoms. The insulator's edges are medians over 6 cells of the glass alone, which PET-MAD quenched and r²SCAN relaxed. They are from PBE0 with 1/ε∞ of exact exchange, in one snapshot of PET-MAD's zero-point and 300 K vibrations. The sheet is cut from the 2H crystal, as r²SCAN+rVV10 relaxes that. Its edges are the free sheet's in HSE06, each moved as spin–orbit coupling moves r²SCAN's. The code is our DFT code, but for the crystal, the spin–orbit shifts and the glass's ε∞, which are VASP's.", "check_against_measurements": {"summary": "This method failed its check, against 20 barriers for holes by photoemission on MoS₂ and WS₂ of one or more layers. A change of insulator was 1.31 eV off (root mean square), where 0.5 was allowed and predicting no change gives 1.28. The values were 1.0 eV off, and the worst, one each of TiO₂ and ZnO, 2.5 eV. Three changes of channel on silica were 0.95 eV off, against 0.57. Six conduction edges by internal photoemission were from 0.4 eV too low to 1.4 eV too high. These figures are from before hydrogen was tethered to the anions in the melt. The channel's gap, which the barrier for electrons subtracts, is unchecked, as are the density, the permittivity and the bonds.", "properties": {}}, "caveats": ["The barriers rest on the dipoles of the film's faces, which the potential and the assumed amount of hydrogen set, and the standard errors leave that out. The potential feels no long-range field, and nothing keeps a film unpolarised. So a stack's barriers are for the film's middle, between faces whose own can differ by 2 eV. An insulator that is grown on a sheet may meet it quite differently, and its screening of the sheet's gap isn't included.", "A stack has a gap if r²SCAN gives it over 0.3 eV at its one k-point. The others are averaged in, and the mean is unsound if they are the majority.", "By our own rule, a cell is partly crystallised if its cations' strongest Bragg peak is over half a perfect crystal's. Glassy ones have 0.15 to 0.4 of it, and some lie between.", "The hybrid's gaps of these glasses can miss those of real films by about 2 eV either way. Silica's is 9.9 eV against a measured 8.9 (Afanas'ev and Stesmans, 2000).", "The quick quench leaves defects in some films, such as molecules of water, or silicon with under four anions."], "this_stack": {"electron_barrier_ev": 3.418, "hole_barrier_ev": 0.011, "r2scan_gap_at_one_k_point_ev": 0.117}, "mean_of_all_stacks": {"electron_barrier_ev": 3.234, "hole_barrier_ev": 0.196, "percent_with_a_gap": 68.75}, "partly_crystallised": false, "strongest_bragg_peak_of_the_cations": 0.163, "closest_pair_across_without_hydrogen": {"atoms": "S–O", "angstrom": 3.03}, "hydrogens_on_no_anion": 0, "oxygens_with_two_or_more_hydrogens": 0, "quench_ps": 15.3, "structure_from_learned_potential": {"lattice_angstrom": [[11.0, 0.0, 0.0], [-5.5, 9.526, 0.0], [0.0, 0.0, 26.614]], "sites_fractional": [["Mo", 0.1589, 0.68, 0.0596], ["S", 0.827, 0.3461, 0.0003], ["S", 0.8256, 0.3444, 0.1166], ["Mo", 0.3263, 0.0141, 0.0587], ["S", 0.9936, 0.6801, 0.0009], ["S", 0.9924, 0.6802, 0.1177], ["Mo", 0.1585, 0.1787, 0.0595], ["S", 0.8276, 0.8471, 0.0002], ["S", 0.8267, 0.847, 0.1173], ["Mo", 0.3251, 0.5131, 0.0599], ["S", 0.9931, 0.1797, 0.0008], ["S", 0.992, 0.1787, 0.1178], ["Mo", 0.493, 0.8474, 0.0585], ["S", 0.1578, 0.5127, 0.0024], ["S", 0.1582, 0.513, 0.1182], ["Mo", 0.4927, 0.346, 0.0588], ["S", 0.1596, 0.0137, 0.0007], ["S", 0.1602, 0.0128, 0.1176], ["Mo", 0.6608, 0.681, 0.0585], ["S", 0.3251, 0.3473, 0.0017], ["S", 0.3265, 0.3463, 0.1175], ["Mo", 0.8269, 0.0127, 0.0588], ["S", 0.4913, 0.6789, 0.0012], ["S", 0.4941, 0.6825, 0.1166], ["Mo", 0.659, 0.1793, 0.0582], ["S", 0.3255, 0.8463, 0.0005], ["S", 0.3272, 0.8481, 0.1169], ["Mo", 0.8264, 0.5128, 0.0588], ["S", 0.4925, 0.1801, 0.0], ["S", 0.4934, 0.1801, 0.1169], ["Mo", 0.9933, 0.8469, 0.0591], ["S", 0.6591, 0.5129, 0.0002], ["S", 0.6592, 0.5142, 0.1162], ["Mo", 0.9922, 0.3449, 0.0595], ["S", 0.6601, 0.0128, 0.0], ["S", 0.6596, 0.013, 0.1163], ["Mg", 0.1827, 0.2603, 0.3884], ["Mg", 0.825, 0.7914, 0.6194], ["O", 0.9962, 0.5308, 0.6739], ["Mg", 0.9363, 0.4598, 0.5115], ["O", 0.1312, 0.9044, 0.4154], ["Mg", 0.8921, 0.0111, 0.7781], ["Mg", 0.8518, 0.4271, 0.7276], ["O", 0.909, 0.6107, 0.4805], ["O", 0.5209, 0.5251, 0.7126], ["O", 0.0494, 0.6427, 0.3278], ["O", 0.0425, 0.4307, 0.7484], ["Mg", 0.1512, 0.4581, 0.5775], ["Mg", 0.3171, 0.0345, 0.53], ["O", 0.9633, 0.3129, 0.2608], ["O", 0.5328, 0.0613, 0.7464], ["Mg", 0.6695, 0.5256, 0.6692], ["Mg", 0.9175, 0.2012, 0.3271], ["O", 0.2788, 0.2703, 0.2451], ["O", 0.4741, 0.7407, 0.3685], ["Mg", 0.0645, 0.7735, 0.5516], ["O", 0.5134, 0.1945, 0.5742], ["O", 0.2409, 0.8373, 0.5042], ["O", 0.4693, 0.4233, 0.6097], ["O", 0.1586, 0.5966, 0.4316], ["Mg", 0.6633, 0.0277, 0.707], ["Mg", 0.785, 0.6744, 0.5137], ["O", 0.0744, 0.5982, 0.5652], ["O", 0.31, 0.1922, 0.3621], ["O", 0.6498, 0.779, 0.5801], ["Mg", 0.7831, 0.9194, 0.5242], ["O", 0.7755, 0.5805, 0.602], ["O", 0.8886, 0.8209, 0.3557], ["O", 0.9789, 0.9947, 0.6408], ["Mg", 0.4907, 0.2843, 0.8462], ["O", 0.663, 0.025, 0.5244], ["O", 0.2807, 0.356, 0.4529], ["O", 0.1946, 0.9448, 0.5896], ["O", 0.8866, 0.6615, 0.8722], ["Mg", 0.3605, 0.2121, 0.605], ["Mg", 0.0614, 0.022, 0.5744], ["Mg", 0.6712, 0.8956, 0.842], ["Mg", 0.1042, 0.6452, 0.7369], ["O", 0.2476, 0.6854, 0.7944], ["Mg", 0.0912, 0.4114, 0.6794], ["O", 0.177, 0.4086, 0.3476], ["Mg", 0.3578, 0.4215, 0.671], ["O", 0.7831, 0.7767, 0.2518], ["O", 0.3011, 0.5565, 0.2588], ["Mg", 0.1939, 0.2064, 0.7698], ["O", 0.6302, 0.4767, 0.8272], ["O", 0.6665, 0.3427, 0.6839], ["Ba", 0.4603, 0.8609, 0.4486], ["Ba", 0.7989, 0.5542, 0.3021], ["O", 0.7822, 0.3219, 0.7942], ["O", 0.1831, 0.2721, 0.6992], ["Ba", 0.5093, 0.5385, 0.2264], ["O", 0.7928, 0.3434, 0.5686], ["Mg", 0.2994, 0.9329, 0.6463], ["O", 0.6082, 0.4744, 0.5013], ["O", 0.8614, 0.1184, 0.7263], ["O", 0.5081, 0.1292, 0.8625], ["Mg", 0.6693, 0.2399, 0.373], ["O", 0.798, 0.0799, 0.8248], ["Mg", 0.9068, 0.2465, 0.4409], ["Mg", 0.8216, 0.5014, 0.8217], ["O", 0.0103, 0.3035, 0.6175], ["Mg", 0.0666, 0.5018, 0.3679], ["O", 0.5359, 0.8204, 0.7089], ["O", 0.4385, 0.1453, 0.473], ["Mg", 0.1341, 0.0689, 0.687], ["Mg", 0.483, 0.1989, 0.7238], ["O", 0.88, 0.3129, 0.3738], ["Mg", 0.468, 0.5949, 0.5815], ["Ba", 0.2888, 0.9365, 0.8511], ["Mg", 0.3685, 0.7299, 0.6655], ["Mg", 0.8734, 0.2068, 0.5625], ["O", 0.3761, 0.5136, 0.8139], ["Mg", 0.2012, 0.1178, 0.2977], ["O", 0.4659, 0.9357, 0.2697], ["O", 0.2486, 0.1818, 0.5396], ["Mg", 0.1016, 0.7319, 0.45], ["Ba", 0.6336, 0.6484, 0.3991], ["Mg", 0.6205, 0.1809, 0.5138], ["Mg", 0.5529, 0.9127, 0.3297], ["O", 0.2463, 0.5358, 0.8912], ["Mg", 0.3303, 0.0647, 0.4104], ["Mg", 0.1069, 0.2098, 0.4957], ["O", 0.3324, 0.1193, 0.6708], ["Mg", 0.2794, 0.7315, 0.5547], ["Mg", 0.6644, 0.2279, 0.6259], ["O", 0.4867, 0.0319, 0.378], ["Ba", 0.2311, 0.7441, 0.2464], ["Mg", 0.9222, 0.2577, 0.7883], ["Mg", 0.7173, 0.6668, 0.8499], ["O", 0.6037, 0.7316, 0.8855], ["O", 0.9498, 0.0908, 0.5399], ["O", 0.0417, 0.3563, 0.5054], ["O", 0.0567, 0.9947, 0.7559], ["O", 0.0063, 0.1359, 0.428], ["Mg", 0.4936, 0.3389, 0.3411], ["Mg", 0.9521, 0.9304, 0.4208], ["Mg", 0.6254, 0.4148, 0.5698], ["O", 0.3268, 0.5891, 0.5334], ["O", 0.5787, 0.2425, 0.3051], ["O", 0.4942, 0.8786, 0.8281], ["Mg", 0.1927, 0.484, 0.7927], ["O", 0.7872, 0.729, 0.6895], ["O", 0.2907, 0.5402, 0.6388], ["Mg", 0.9119, 0.5145, 0.6123], ["Mg", 0.3903, 0.681, 0.8457], ["O", 0.9255, 0.83, 0.552], ["O", 0.3247, 0.2497, 0.8875], ["Mg", 0.6358, 0.7269, 0.727], ["O", 0.9232, 0.62, 0.7639], ["Mg", 0.8615, 0.9332, 0.3038], ["Mg", 0.3646, 0.5695, 0.3291], ["Mg", 0.2252, 0.4945, 0.4711], ["O", 0.213, 0.9513, 0.2966], ["O", 0.5062, 0.5096, 0.3181], ["Ba", 0.6821, 0.1603, 0.2345], ["O", 0.4027, 0.8511, 0.6069], ["O", 0.7422, 0.4285, 0.2195], ["Mg", 0.6365, 0.1209, 0.8144], ["O", 0.7188, 0.0855, 0.6346], ["O", 0.7479, 0.024, 0.3157], ["O", 0.0377, 0.1277, 0.3082], ["Mg", 0.0754, 0.8286, 0.3463], ["Mg", 0.4876, 0.4546, 0.7789], ["O", 0.39, 0.2489, 0.779], ["O", 0.772, 0.2978, 0.4673], ["O", 0.2639, 0.804, 0.7017], ["Mg", 0.7317, 0.4455, 0.4527], ["O", 0.7807, 0.8169, 0.4649], ["Mg", 0.5983, 0.9281, 0.5908], ["Mg", 0.2527, 0.37, 0.8664], ["O", 0.755, 0.8029, 0.7926], ["O", 0.1071, 0.279, 0.8154], ["Mg", 0.4084, 0.311, 0.4888], ["Mg", 0.161, 0.3544, 0.2732], ["Mg", 0.4148, 0.05, 0.3099], ["O", 0.6521, 0.412, 0.388], ["Mg", 0.9194, 0.1279, 0.6568], ["Mg", 0.9129, 0.7842, 0.7473], ["Mg", 0.4111, 0.8503, 0.7574], ["H", 0.8143, 0.8056, 0.2178], ["H", 0.7854, 0.4664, 0.1877], ["H", 0.2539, 0.2301, 0.212], ["H", 0.9601, 0.3979, 0.2563], ["H", 0.1848, 0.5385, 0.9159], ["H", 0.3309, 0.2326, 0.9224], ["H", 0.9001, 0.6557, 0.9074], ["H", 0.5898, 0.7261, 0.9212]]}, "structure_after_r2scan": {"lattice_angstrom": [[11.0, 0.0, 0.0], [-5.5, 9.526, 0.0], [0.0, 0.0, 26.614]], "sites_fractional": [["Mo", 0.1662, 0.7381, 0.056], ["S", 0.8333, 0.4043, 0.9954], ["S", 0.8329, 0.4023, 0.1125], ["Mo", 0.3334, 0.0716, 0.0549], ["S", 0.0006, 0.7382, 0.997], ["S", 0.998, 0.7366, 0.1143], ["Mo", 0.1656, 0.2377, 0.0548], ["S", 0.8331, 0.9038, 0.9958], ["S", 0.8315, 0.9045, 0.1135], ["Mo", 0.3318, 0.571, 0.0555], ["S", 0.0, 0.2377, 0.9955], ["S", 0.9987, 0.237, 0.1133], ["Mo", 0.4986, 0.9043, 0.0546], ["S", 0.1665, 0.5733, 0.9972], ["S", 0.1648, 0.5699, 0.1144], ["Mo", 0.4991, 0.4036, 0.0547], ["S", 0.1644, 0.0694, 0.9971], ["S", 0.1662, 0.0713, 0.1137], ["Mo", 0.6661, 0.7382, 0.0544], ["S", 0.3323, 0.4055, 0.9963], ["S", 0.3319, 0.4035, 0.1134], ["Mo", 0.8328, 0.0706, 0.0542], ["S", 0.497, 0.7367, 0.9966], ["S", 0.4997, 0.7383, 0.1136], ["Mo", 0.6654, 0.2374, 0.0539], ["S", 0.3315, 0.904, 0.9962], ["S", 0.3339, 0.9058, 0.114], ["Mo", 0.8331, 0.5702, 0.0546], ["S", 0.4988, 0.2376, 0.9954], ["S", 0.5003, 0.2379, 0.1135], ["Mo", 0.9981, 0.9035, 0.0555], ["S", 0.6663, 0.5704, 0.9959], ["S", 0.6671, 0.5717, 0.1124], ["Mo", 0.9998, 0.4041, 0.0545], ["S", 0.6651, 0.07, 0.9952], ["S", 0.666, 0.0709, 0.1123], ["Mg", 0.1922, 0.2586, 0.3892], ["Mg", 0.8265, 0.7787, 0.6213], ["O", 0.9943, 0.5229, 0.6745], ["Mg", 0.9357, 0.4479, 0.5128], ["O", 0.1352, 0.8943, 0.415], ["Mg", 0.9022, 0.0023, 0.7881], ["Mg", 0.8454, 0.4088, 0.729], ["O", 0.9103, 0.5973, 0.4803], ["O", 0.5253, 0.5092, 0.7191], ["O", 0.0543, 0.6333, 0.3248], ["O", 0.0139, 0.3843, 0.743], ["Mg", 0.152, 0.4417, 0.5767], ["Mg", 0.3204, 0.0282, 0.5307], ["O", 0.9677, 0.3218, 0.2632], ["O", 0.5219, 0.0348, 0.7559], ["Mg", 0.6679, 0.5101, 0.6714], ["Mg", 0.9255, 0.1971, 0.3278], ["O", 0.2874, 0.2648, 0.2435], ["O", 0.4764, 0.7338, 0.3663], ["Mg", 0.0742, 0.7701, 0.556], ["O", 0.513, 0.1853, 0.5752], ["O", 0.2416, 0.828, 0.5069], ["O", 0.4688, 0.4122, 0.6132], ["O", 0.1707, 0.5963, 0.4312], ["Mg", 0.6544, 0.0067, 0.7122], ["Mg", 0.792, 0.6648, 0.5145], ["O", 0.0756, 0.5864, 0.5669], ["O", 0.3124, 0.1852, 0.3609], ["O", 0.6503, 0.7684, 0.5816], ["Mg", 0.7794, 0.9073, 0.5244], ["O", 0.7719, 0.5653, 0.6039], ["O", 0.8918, 0.8132, 0.3542], ["O", 0.983, 0.9906, 0.6433], ["Mg", 0.488, 0.2765, 0.8586], ["O", 0.6617, 0.0129, 0.5274], ["O", 0.2859, 0.3508, 0.453], ["O", 0.2024, 0.9473, 0.592], ["O", 0.9036, 0.6491, 0.8737], ["Mg", 0.3576, 0.1977, 0.6068], ["Mg", 0.0608, 0.0141, 0.5757], ["Mg", 0.6435, 0.8635, 0.8428], ["Mg", 0.1016, 0.6249, 0.7359], ["O", 0.2531, 0.6145, 0.7719], ["Mg", 0.0863, 0.4054, 0.6751], ["O", 0.181, 0.3998, 0.3464], ["Mg", 0.3638, 0.4146, 0.6753], ["O", 0.7853, 0.7734, 0.2495], ["O", 0.3023, 0.5475, 0.2568], ["Mg", 0.2045, 0.1758, 0.7786], ["O", 0.6304, 0.4666, 0.8366], ["O", 0.665, 0.3249, 0.6867], ["Ba", 0.4546, 0.8494, 0.4475], ["Ba", 0.7992, 0.5492, 0.3024], ["O", 0.7736, 0.3064, 0.7969], ["O", 0.2031, 0.2772, 0.7146], ["Ba", 0.5139, 0.5352, 0.2251], ["O", 0.795, 0.329, 0.5698], ["Mg", 0.2992, 0.9256, 0.6493], ["O", 0.61, 0.4648, 0.5022], ["O", 0.8493, 0.0803, 0.7306], ["O", 0.507, 0.1178, 0.8724], ["Mg", 0.674, 0.2335, 0.374], ["O", 0.7721, 0.0533, 0.8289], ["Mg", 0.9101, 0.2385, 0.4409], ["Mg", 0.8198, 0.4859, 0.8243], ["O", 0.0103, 0.2833, 0.6181], ["Mg", 0.0739, 0.4972, 0.3684], ["O", 0.5331, 0.801, 0.7099], ["O", 0.44, 0.1365, 0.473], ["Mg", 0.1343, 0.0649, 0.6914], ["Mg", 0.4862, 0.1818, 0.7279], ["O", 0.8864, 0.3088, 0.3743], ["Mg", 0.4704, 0.5834, 0.5827], ["Ba", 0.2943, 0.9457, 0.8361], ["Mg", 0.3606, 0.7135, 0.6684], ["Mg", 0.8751, 0.1932, 0.5616], ["O", 0.3435, 0.4484, 0.8187], ["Mg", 0.2032, 0.1107, 0.2966], ["O", 0.473, 0.9338, 0.2679], ["O", 0.2505, 0.1755, 0.5395], ["Mg", 0.1032, 0.7231, 0.452], ["Ba", 0.6306, 0.6398, 0.4013], ["Mg", 0.6219, 0.17, 0.5149], ["Mg", 0.5577, 0.908, 0.3288], ["O", 0.2021, 0.4927, 0.8916], ["Mg", 0.3333, 0.0579, 0.4101], ["Mg", 0.1097, 0.1995, 0.495], ["O", 0.3335, 0.1136, 0.6751], ["Mg", 0.2818, 0.7194, 0.5562], ["Mg", 0.6628, 0.2149, 0.6266], ["O", 0.489, 0.0249, 0.3772], ["Ba", 0.2358, 0.7374, 0.247], ["Mg", 0.9002, 0.2272, 0.7877], ["Mg", 0.736, 0.6639, 0.8538], ["O", 0.6512, 0.744, 0.8957], ["O", 0.95, 0.0778, 0.5375], ["O", 0.0444, 0.3472, 0.5052], ["O", 0.0653, 0.9749, 0.7604], ["O", 0.0111, 0.1292, 0.4256], ["Mg", 0.4966, 0.3329, 0.3404], ["Mg", 0.9554, 0.9216, 0.4202], ["Mg", 0.6216, 0.404, 0.5709], ["O", 0.3291, 0.5775, 0.5347], ["O", 0.584, 0.2375, 0.3051], ["O", 0.4511, 0.8178, 0.8332], ["Mg", 0.188, 0.4086, 0.7695], ["O", 0.789, 0.7139, 0.6909], ["O", 0.2851, 0.5233, 0.6412], ["Mg", 0.9093, 0.5029, 0.6122], ["Mg", 0.3321, 0.6163, 0.8371], ["O", 0.9289, 0.8173, 0.5552], ["O", 0.3022, 0.2265, 0.8915], ["Mg", 0.6406, 0.715, 0.7294], ["O", 0.9257, 0.6035, 0.7669], ["Mg", 0.864, 0.9277, 0.3023], ["Mg", 0.3682, 0.5617, 0.3272], ["Mg", 0.2285, 0.4875, 0.4717], ["O", 0.216, 0.9439, 0.2954], ["O", 0.5136, 0.5053, 0.3162], ["Ba", 0.6905, 0.1651, 0.2367], ["O", 0.3981, 0.8362, 0.61], ["O", 0.7074, 0.427, 0.215], ["Mg", 0.6343, 0.1182, 0.8213], ["O", 0.7094, 0.0696, 0.6396], ["O", 0.7529, 0.0224, 0.315], ["O", 0.0384, 0.1219, 0.3004], ["Mg", 0.0794, 0.8196, 0.3457], ["Mg", 0.488, 0.4316, 0.7849], ["O", 0.3994, 0.2209, 0.788], ["O", 0.7711, 0.2852, 0.4673], ["O", 0.2609, 0.7979, 0.7054], ["Mg", 0.7323, 0.4348, 0.4531], ["O", 0.7869, 0.8066, 0.4655], ["Mg", 0.5952, 0.9147, 0.5938], ["Mg", 0.2042, 0.324, 0.868], ["O", 0.7585, 0.7882, 0.7953], ["O", 0.0717, 0.2162, 0.8143], ["Mg", 0.4108, 0.3024, 0.4893], ["Mg", 0.1619, 0.3436, 0.2715], ["Mg", 0.4186, 0.0443, 0.3094], ["O", 0.6555, 0.4073, 0.3877], ["Mg", 0.9043, 0.1082, 0.6602], ["Mg", 0.9144, 0.7691, 0.7486], ["Mg", 0.4058, 0.8164, 0.7589], ["H", 0.8217, 0.8058, 0.2163], ["H", 0.7706, 0.4838, 0.1887], ["H", 0.2604, 0.2179, 0.2115], ["H", 0.9844, 0.4149, 0.2707], ["H", 0.1247, 0.4985, 0.9053], ["H", 0.2791, 0.1711, 0.9216], ["H", 0.9148, 0.6466, 0.9094], ["H", 0.5754, 0.6936, 0.9186]]}, "definitions": "The barrier for holes is the channel's valence edge less the insulator's, and that for electrons is the insulator's conduction edge less the channel's. By our own rule, the glass's valence edge passes over one filled level for every 20 anions, which in oxides usually puts it 0.2 to 0.7 eV under the highest, and with nitrogen can put it further. Its conduction edge passes over up to as many empty levels that are spread over fewer than ten atoms.", "run_times": ["r²SCAN and HSE06 on the channel in our DFT code, 2 runs (3 to 12 atoms): 8 to 30 s each on 16 vCPUs (AMD EPYC, Intel Xeon).", "melt, quench and vibrations of the glass with PET-MAD, 6 runs (126 atoms): 1,960 to 3,613 s each on 4 vCPUs (AMD EPYC).", "r²SCAN relaxation of the glass in our DFT code, 6 runs (126 atoms): 153 to 312 s each on 16 vCPUs (AMD EPYC, Intel Xeon).", "levels of the glass in our DFT code, once with HSE06 and twice with dielectric-dependent PBE0, 6 runs (126 atoms): 444 to 692 s each on 16 vCPUs (AMD EPYC).", "melt and quench of the film with PET-MAD, 16 runs (152 atoms): 1,281 to 3,345 s each on 4 vCPUs (AMD EPYC, Intel Xeon).", "relaxation of the sheet on the film with PET-MAD and D3, 16 runs (188 atoms): 494 to 800 s each on 4 vCPUs (AMD EPYC).", "r²SCAN+rVV10 relaxation of the stack in our DFT code, 16 runs (188 atoms): 93 to 398 s each on 16 vCPUs (AMD EPYC, Intel Xeon)."]}